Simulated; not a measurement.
{"formula": "U4Ni11Ga20", "space_group": "C2/m", "property": "electric field gradients and quadrupole couplings", "method": {"name": "r²SCAN", "program": "our DFT code", "known_error": "In our tests on 74 crystals, none a known magnet or with a U, 83 quadrupole couplings lay typically 10% from the measured ones, but small ones can be far off, and in four salts with nearly degenerate d orbitals Fe's Mössbauer splittings were mostly 1.6 to 3 times too large."}, "notes": ["The gradients are for atoms at rest. Vzz is the tensor's principal value of largest size. A coupling is the size of eQVzz/h, for the isotope's tabulated quadrupole moment Q (Stone, IAEA, INDC(NDS)-0833, 2021). A site's number counts its element's sites in the structure's order.", "Spin–orbit coupling is left out, which can move the gradients at and beside U. In our tests it moved some heavy elements' by next to nothing, and Bi's in Bi₂Se₃ by over half.", "The gradients are those of the magnetic state, whose order, uneven filling of the orbitals or slight distortion can give a site a gradient or an asymmetry that the structure's symmetry forbids. Where it makes a site's atoms differ, the largest is given. An NQR line leaves out the hyperfine field of that order, which would split it.", "The remaining notes are on the crystal's structure and ground state.", "A partly filled 5f shell has several states in r²SCAN, and a calculation can end in one that is up to 0.1 eV per atom above the lowest, with another gap and another ranking of the magnetic orders. In our tests, r²SCAN's volumes for metals with moments on uranium ran from 4% too small to 7% too large.", "DFT can miss strong correlation in the 5f bands of uranium, so the real states at the Fermi level may be quite different.", "r²SCAN can give a metal moments that are too large, or that the real one lacks, and can choose the wrong order."], "caution": "Some of these results are doubtful; see the notes after them.", "values": {"sites": {"U1": {"Vzz_1e21_V_per_m2": null}, "U2": {"Vzz_1e21_V_per_m2": null}, "Ni1": {"Vzz_1e21_V_per_m2": -2.21, "asymmetry": 0.03, "isotope": "61Ni", "quadrupole_coupling_size_MHz": 8.64, "highest_NQR_line_MHz": 4.32}, "Ni2": {"Vzz_1e21_V_per_m2": -0.95, "asymmetry": 0.74, "isotope": "61Ni", "quadrupole_coupling_size_MHz": 3.71, "highest_NQR_line_MHz": 2.02}, "Ni3": {"Vzz_1e21_V_per_m2": -0.63, "asymmetry": 0.76, "isotope": "61Ni", "quadrupole_coupling_size_MHz": 2.48, "highest_NQR_line_MHz": 1.35}, "Ni4": {"Vzz_1e21_V_per_m2": -0.72, "asymmetry": 0.22, "isotope": "61Ni", "quadrupole_coupling_size_MHz": 2.83, "highest_NQR_line_MHz": 1.43}, "Ni5": {"Vzz_1e21_V_per_m2": null}, "Ni6": {"Vzz_1e21_V_per_m2": -1.28, "asymmetry": 0.46, "isotope": "61Ni", "quadrupole_coupling_size_MHz": 5.03, "highest_NQR_line_MHz": 2.6}, "Ga1": {"Vzz_1e21_V_per_m2": -8.34, "asymmetry": 0.96, "Vzz_axis": "towards a neighbouring Ni", "isotope": "69Ga", "quadrupole_coupling_size_MHz": 34.5, "highest_NQR_line_MHz": 19.7}, "Ga2": {"Vzz_1e21_V_per_m2": -5.37, "asymmetry": 0.72, "Vzz_axis": "towards a neighbouring Ni", "isotope": "69Ga", "quadrupole_coupling_size_MHz": 22.2, "highest_NQR_line_MHz": 12.0}, "Ga3": {"Vzz_1e21_V_per_m2": 8.63, "asymmetry": 0.89, "Vzz_axis": "at 80° to its shortest bond (to Ni)", "isotope": "69Ga", "quadrupole_coupling_size_MHz": 35.7, "highest_NQR_line_MHz": 20.0}, "Ga4": {"Vzz_1e21_V_per_m2": 4.48, "asymmetry": 0.68, "Vzz_axis": "at 80° to its shortest bond (to Ni)", "isotope": "69Ga", "quadrupole_coupling_size_MHz": 18.5, "highest_NQR_line_MHz": 9.97}, "Ga5": {"Vzz_1e21_V_per_m2": 5.54, "asymmetry": 0.4, "Vzz_axis": "along a", "isotope": "69Ga", "quadrupole_coupling_size_MHz": 22.9, "highest_NQR_line_MHz": 11.8}, "Ga6": {"Vzz_1e21_V_per_m2": 6.56, "asymmetry": 0.22, "Vzz_axis": "at 86° to its shortest bond (to Ni)", "isotope": "69Ga", "quadrupole_coupling_size_MHz": 27.1, "highest_NQR_line_MHz": 13.7}, "Ga7": {"Vzz_1e21_V_per_m2": -4.31, "asymmetry": 0.67, "Vzz_axis": "at 55° to its shortest bond (to Ni)", "isotope": "69Ga", "quadrupole_coupling_size_MHz": 17.8, "highest_NQR_line_MHz": 9.56}, "Ga8": {"Vzz_1e21_V_per_m2": 11.2, "asymmetry": 0.87, "Vzz_axis": "along b", "isotope": "69Ga", "quadrupole_coupling_size_MHz": 46.3, "highest_NQR_line_MHz": 25.9}, "Ga9": {"Vzz_1e21_V_per_m2": -2.73, "asymmetry": 0.94, "Vzz_axis": "at 81° to its shortest bond (to Ni)", "isotope": "69Ga", "quadrupole_coupling_size_MHz": 11.3, "highest_NQR_line_MHz": 6.42}, "Ga10": {"Vzz_1e21_V_per_m2": 3.46, "asymmetry": 0.85, "Vzz_axis": "along b", "isotope": "69Ga", "quadrupole_coupling_size_MHz": 14.3, "highest_NQR_line_MHz": 7.96}}}, "structure": {"cell": {"a": 20.748, "b": 4.098, "c": 15.174, "beta": 124.75}, "sites": [["U", "4i", 0.2764, 0, 0.6792], ["U", "4i", 0.3836, 0, 0.1676], ["Ni", "2a", 0, 0, 0], ["Ni", "4i", 0.0051, 0, 0.6913], ["Ni", "4i", 0.1547, 0, 0.3856], ["Ni", "4i", 0.2553, 0, 0.8866], ["Ni", "4i", 0.3705, 0, 0.3984], ["Ni", "4i", 0.4763, 0, 0.8893], ["Ga", "4i", 0.0417, 0, 0.8814], ["Ga", "4i", 0.1008, 0, 0.4947], ["Ga", "4i", 0.1074, 0, 0.1887], ["Ga", "4i", 0.1284, 0, 0.6945], ["Ga", "4i", 0.2038, 0, 0.0032], ["Ga", "4i", 0.2516, 0, 0.2065], ["Ga", "4i", 0.3033, 0, 0.498], ["Ga", "4i", 0.3906, 0, 0.9496], ["Ga", "4i", 0.4357, 0, 0.7049], ["Ga", "4i", 0.4952, 0, 0.4108]], "relaxed_in": "r²SCAN", "starting_structure": "a measured one from the Crystallography Open Database"}, "ground_state": {"method": "r²SCAN", "program": "our DFT code", "energy_above_hull_meV_per_atom": 2, "magnetic_order": "antiferromagnetic"}, "notes_on_the_results": {"notes": ["In 10²¹ V/m², Vzz comes out as +20.4 (asymmetry 0.61) at U1 and +21.0 (asymmetry 0.46) at U2. That isn't given as a value, since the f shell may be partly filled, and this calculation can't be relied on for which of its orbitals are filled.", "In 10²¹ V/m², Vzz comes out as −0.11 (asymmetry 0.18) at Ni5. That isn't given as a value, since it changes much with the k-points.", "By Löwdin's projections, Ga1's p orbital along the axis of Vzz holds 0.85 electrons, and the two across it 0.69 each on average; Ga3's p orbital along the axis of Vzz holds 0.62 electrons, and the two across it 0.80 each on average; Ga8's p orbital along the axis of Vzz holds 0.56 electrons, and the two across it 0.79 each on average. These counts move charge from anions to cations, so they compare only between sites with like neighbours, and to about 0.03 electron. In our tests such counts followed large changes of a gradient, but not always those of about 10%.", "The gradient at Ni1, Ni2, Ni3, Ni4 and Ni6 is less sure than the known error says. In our repeats of gradients over 0.3 × 10²¹ V/m² that passed our other checks, our DFT code's and VASP's sizes differed by over a quarter at 17 of 48 sites of Ni and 12 of 44 of Ir, against 4% of all others.", "At Ni1, Ni2, Ni3, Ni4 and Ni6, a coarser mesh of k-points may change the gradient by up to a quarter, or by 0.04 × 10²¹ V/m² where it is small.", "Where the asymmetry is near 1, Vzz's sign and axis say little.", "The remaining notes are on the crystal's structure and ground state.", "The ground state's moments on uranium are the spins alone, without the orbital moments that spin–orbit coupling brings. The real moments on uranium, and their order, may be quite different, and in many such metals they vanish."]}, "run_times": {"this_property": ["Our DFT code, r²SCAN single point with electric field gradients, 2 runs (70 atoms, spin-polarised): 20 min (112 k-points) and 20 min (60 k-points) on 32 vCPUs (Intel Xeon).", "Our DFT code, r²SCAN single point (70 atoms, 96 k-points, spin-polarised): 22 min on 32 vCPUs (Intel Xeon).", "Together these used 33 vCPU-hours."]}}